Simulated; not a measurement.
{"formula": "Sc4C3", "space_group": "I-43d", "property": "barrier to an ion's migration", "of": {"ion": "Sc", "charge": 3, "mechanism": "vacancy", "path": "the easiest"}, "method": {"name": "r²SCAN in a supercell, on paths from nudged elastic bands in the learned potential PET-MAD", "program": "The DFT code, with UPET 0.3.1 and ASE 3.30 for the paths"}, "notes": ["The barrier is the least energy, above the lowest form of one isolated vacancy, at which the hops that were found join into an endless path. The energy to make the vacancy, its binding to other defects, and zero-point motion are left out.", "The supercell has 56 atoms and repeats every 10.2 Å, with the crystal's lattice held. The vacancy is made by removing Sc³⁺, against a uniform background charge, so no polaron goes with it. A real vacancy may take a lower charge than that.", "The potential's own values and the size corrections come from structures that the learned potential PET-MAD relaxed and DFT didn't. The potential was trained on r²SCAN, and has no notion of charge.", "Each energy has its own size correction, for the strain between the defect and its periodic copies, which the potential finds in a cell of 224 atoms. By a sum over point charges, the charge's interaction with its copies makes the barrier too high by about 1.7 eV divided by the static permittivity, which wasn't calculated.", "The limiting hop is that of DFT's path, and needn't be the one that sets the potential's own barrier.", "Fixed settings of the search for hops, unless a run says otherwise: BFGS relaxes the defect's forms to 0.015 eV/Å or for 150 steps, whichever comes first. A band starts with 5 to 9 images between its ends, and has springs of 1 eV/Å² and the improved tangent. FIRE moves it to 0.3 eV/Å or for 25 steps, and then, with its top image climbing and looser limits for the others, to 0.04 eV/Å or for 80 steps. A band that passes a resting place is split there. A top image that hasn't settled is then moved on its own, by BFGS. A hop is given up if its ends relax to other places, if over 0.12 eV/Å is left on its top image, or if an atom jumps over 2.2 Å between images. In a larger cell BFGS relaxes each form and saddle to 0.01 eV/Å or for 110 steps, with a saddle kept from moving along its band. Any band still running 120 minutes into the search is stopped, and so is any relaxation at 180 minutes.", "Fixed settings of DFT's correction of a hop: it takes up to 10 quasi-Newton steps, which start from the potential's force constants and move no atom over 0.2 Å. They end once the next is predicted to change the energy by under 0.02 eV, or 0.06 after the last that is allowed, and that change is added. A saddle whose first forces reach 0.15 eV/Å (rms) is also tested by a step off it, if any step is left.", "The remaining notes are on the crystal's structure and ground state.", "In an intermetallic compound, boride, carbide or silicide of a transition metal, the gap in r²SCAN can be too wide as well as too narrow."], "caution": "Some of these results are doubtful; see the notes after them.", "structure": {"cell": {"a": 7.203}, "sites": [["Sc", "16c", 0.0491, 0.0491, 0.0491], ["C", "12a", 0.375, 0, 0.25]], "relaxed_in": "r²SCAN", "starting_structure": "a calculated one from the Materials Project"}, "values": {"barrier_eV": 0.87, "path_crosses_the_crystal": "along ⟨111⟩, or along a like direction in a separate row", "hops_calculated_in_DFT": [{"between": "two Sc sites", "length_Å": 3.12, "direction": "along ⟨111⟩", "saddle_above_the_lowest_form_eV": 0.87}, {"between": "two Sc sites", "length_Å": 2.98, "saddle_above_the_lowest_form_eV": 0.98}], "neighbours_of_the_moving_ion": {"at_the_limiting_saddle": "3 C at 2.17 Å and 3 Sc at 2.91 Å", "nearest_other_atom_there": "Sc at 3.46 Å", "nearest_C_there_had_they_not_moved": "1.95 Å", "nearest_C_when_it_is_on_its_lattice_site": "3 at 2.25 Å"}, "size_correction_in_the_barrier_eV": -0.12, "by_the_learned_potential_alone": {"barrier_eV": 0.82, "energies_along_the_limiting_hop_without_size_correction_eV": [0.0, 0.49, 1.03, 0.88, 0.61, 0.3, 0.0], "limiting_hop_bows_by_Å": 0.0}}, "ground_state": {"method": "r²SCAN", "program": "dft", "energy_above_hull_meV_per_atom": 0, "magnetic_order": "none"}, "notes_on_the_results": {"notes": ["On the potential's vacancy and saddle, r²SCAN found forces of 0.08 eV/Å (rms). Relaxing them in r²SCAN moved atoms by up to 0.19 Å. That took 1 step for the vacancy and 1 step for the saddle.", "Joining hops into one network in all three directions takes 0.98 eV, by a calculation that rests partly on structures which only the potential relaxed.", "In the supercell the potential has 0.89 eV for the saddle that limits its own easiest path, and on the same structures, with no atom moved, a second potential, PET-OMat, has 0.90 eV.", "The search follows a limited number of forms and hops, and can miss a lower path. Of 3 candidate hops, 2 were followed to a saddle."]}, "run_times": {"this_property": ["The learned potential PET-MAD, relaxations and nudged elastic bands for a vacancy's hops (55 atoms, at least 2 paths, minima and saddles relaxed again with 223 atoms): 64 s on 16 vCPUs (AMD EPYC).", "The learned potential PET-MAD, finite-difference Hessian to precondition DFT's steps, 3 runs (55 atoms): 33 to 38 s each on 4 vCPUs (Intel Xeon), summing to 1.8 min.", "r²SCAN single point, 6 runs (55 atoms, 2×2×2 k-mesh, charged cell): 22 to 34 s each on 4 vCPUs (AMD EPYC), summing to 2.8 min.", "Together these used 35 vCPU-minutes."]}}